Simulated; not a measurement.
{"formula": "Gd3NbO7", "space_group": "Cmcm", "property": "magnetic ordering temperature, exchange couplings and magnons", "method": {"name": "r²SCAN fit to collinear orders' energies, with a classical Monte Carlo", "program": "The DFT code and UppASD 6.0.2", "known_error": "Our tests had too few crystals with such spins to give its error."}, "notes": ["These values belong to the calculated collinear order, which may well not be the real one, and another order would have others.", "The couplings are from the energies of collinear orders, with the relaxed crystal held. 24 runs were made, in cells of up to 44 atoms. The k-meshes have 16 to 36 points.", "The model leaves out anisotropy, which can hold a collinear order against a small gain.", "The Curie–Weiss temperature is much rougher than an ordering temperature, and can have the wrong sign where couplings compete.", "A coupling's neighbours are the number of such pairs that an atom of its first site has, on average.", "With the same couplings, quantum spins S would have mean-field and Curie–Weiss temperatures (S + 1)/S times as large as these classical ones.", "The model leaves out the spins' dipolar energy, which matters where they order at a few kelvin.", "An element's sites are numbered as they come in the structure.", "The remaining notes are on the crystal's structure and ground state.", "In a wide-gap oxide of Ti, V, Nb, Ta, Mo or W, the gap in r²SCAN is typically 0 to 15% below the measured edge of absorption, by our tests.", "r²SCAN can choose the wrong magnetic order, or give one to a crystal that really has none."], "caution": "Some of these results are doubtful; see the notes after them.", "structure": {"cell": {"a": 7.479, "b": 10.617, "c": 7.563}, "sites": [["Gd", "4a", 0, 0, 0], ["Gd", "8g", 0.2325, 0.2678, 0.25], ["Nb", "4b", 0, 0.5, 0], ["O", "4c", 0, 0.1365, 0.25], ["O", "4c", 0, 0.4361, 0.25], ["O", "4c", 0, 0.871, 0.25], ["O", "16h", 0.1952, 0.3765, 0.5315]], "relaxed_in": "r²SCAN", "starting_structure": "a calculated one from the Materials Project"}, "values": {"neel_temperature_K": null, "mean_field_temperature_K": null, "curie_weiss_temperature_K": -15, "model_keeps_the_order": false, "magnon_bandwidth_meV": null, "mean_spins_with_what_they_induce_μB": {"Gd1": 7.0, "Gd2": 7.0}, "chief_couplings": [{"pair": "Gd2–Gd2", "distance_Å": 3.48, "neighbours": 1, "spins": "opposed", "J_meV": -0.59}, {"pair": "Gd2–Gd2", "distance_Å": 3.81, "neighbours": 2, "spins": "opposed", "J_meV": -0.41}, {"pair": "Gd2–Gd2", "distance_Å": 4.0, "neighbours": 1, "spins": "opposed", "J_meV": -0.07}, {"pair": "Gd2–Gd2", "distance_Å": 5.32, "neighbours": 2, "spins": "opposed", "J_meV": -0.03}, {"pair": "Gd2–Gd2", "distance_Å": 5.33, "neighbours": 4, "spins": "parallel", "J_meV": -0.02}, {"pair": "Gd1–Gd2", "distance_Å": 3.7, "neighbours": 4, "spins": "half opposed", "J_meV": -0.5}, {"pair": "Gd1–Gd2", "distance_Å": 3.83, "neighbours": 4, "spins": "half opposed", "J_meV": -0.39}, {"pair": "Gd1–Gd1", "distance_Å": 3.78, "neighbours": 2, "spins": "opposed", "J_meV": -0.73}]}, "ground_state": {"method": "r²SCAN", "program": "dft", "energy_above_hull_meV_per_atom": 0, "magnetic_order": "antiferromagnetic", "kind_of_order_is_decided_in_this_method": false}, "notes_on_the_results": {"notes": ["They are fitted to E = −Σ J e·e over pairs of unit vectors, so a positive J favours parallel spins. There are 16 couplings, out to 6.7 Å, which take in those of longer bonds. Of the couplings, 8 are too small to tell from none, and taken as none. The fit misses the energies by 0.02 meV per spin, where those energies span 2.7 meV per spin. With only 7 of the couplings it misses by 0.03, so the others may be standing in for something else, and the results are rough.", "All of one atom's couplings add up to: Gd1 +1.45, Gd2 +1.45 meV. In such a sum each counts as positive where it favours this order. In the model, parallel spins lie 2.7 meV per spin above this order, with the structure held.", "Cooled in UppASD, the model ends in a spiral or canted state, 0.04 meV per spin below this order. That gain is 5.0% of the cooled state's energy. In that state the Gd1–Gd2 pairs at 3.70 Å that are parallel in this order have a mean cosine of −0.26, and the Gd1–Gd2 pairs at 3.83 Å that are parallel in this order have a mean cosine of −0.16. The gain is under twice what the fit misses its own energies by, so it doesn't show which state is really lower.", "In a classical Monte Carlo (UppASD) the cooled state orders at 1.4 K, against 6.2 K in mean field. Since that state isn't the collinear order that was calculated, neither of its temperatures is given as a value.", "The remaining notes are on the crystal's structure and ground state.", "The magnetic order is undecided, since the lowest states are too close to rank with confidence.", "The gap depends on the order: in r²SCAN and on the same k-points, another state, with a net moment of 7.0 μB per formula unit, has a gap that is 0.19 eV narrower."]}, "run_times": {"this_property": ["r²SCAN single point, 4 runs (22 atoms, 36 k-points, spin-polarised): 53 to 83 s each on 4 vCPUs, summing to 4.8 min.", "r²SCAN single point, 20 runs (spin-polarised): from 24 s (44 atoms, 3×3×3 k-mesh) to 1.9 min (44 atoms, 16 k-points) on 16 vCPUs, summing to 21 min.", "UppASD, classical Heisenberg Monte Carlo temperature scan with the model's ground state (6 spins and 38 couplings per cell, supercells of some thousands of spins): 53 s on 16 vCPUs (AMD EPYC).", "Together these used 6.0 vCPU-hours."]}}